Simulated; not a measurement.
{"molecule": "AuCl(PMe3)", "what": "The cross section and rate for the ionisation of chloro(trimethylphosphine)gold by electrons, with its polarisability, in the gas", "formula": "C3H9AuClP", "ligands": {"PMe3": "trimethylphosphine"}, "about": "Each species is calculated as one molecule in vacuum, in its lowest form found. Molecules are chosen to fill series, and some have never been made.", "series": ["The ions of MCl(PMe3), in the gas", "The ions of AuClL (L neutral), in the gas"], "method": {"structure": "The lowest form found of the neutral, a singlet, from starts that the learned potential OrbMol-v2 proposed. It was relaxed in ωB97X-D3(BJ), in PySCF.", "cross_section": "The binary-encounter-Bethe (BEB) model of Kim and Rudd (Phys. Rev. A 50, 3954), a formula with no fitted constant, on the binding and kinetic energies of Hartree–Fock orbitals from PySCF 2.15.1. Those are in def2-TZVP. The level with the largest share (95%) of the orbital that ωB97X-D3(BJ)'s ion lacks is moved to ωB97M-V's vertical ionisation energy, as is any that lies above that, and the others keep Hartree–Fock's energies, which are often too deep. The rates depend strongly on those levels, so they're rougher than the peak. It's the total over all the ions that a collision gives, but leaves out excitation followed by autoionisation. Orbitals of like energies are listed together. Atoms beyond Ne have that basis uncontracted, and SBKJC core potentials, after Huo and Kim (Chem. Phys. Lett. 319, 576). Ionisation from those cores is left out.", "on_G₀W₀'s_levels": "The same sum, on ωB97X-D3(BJ)'s orbitals in that basis, with their binding energies from PySCF's G₀W₀ (density-fitted, by analytic continuation), and with no level moved. Each estimates a band of the photoelectron spectrum, without spin–orbit coupling, though beyond about 20 eV a real band often breaks up into satellites. Levels that DFT puts deeper than 40 eV only keep DFT's energies, and are marked so. A level's make-up is Löwdin's, in the free atoms' orbitals.", "dipole_and_polarisability": "ωB97M-V without its VV10 term, in PySCF, with all electrons in x2c-TZVPPall and diffuse functions. The polarisability is the electronic part alone, from the dipole in small static fields."}, "checks_against_measurements": ["On 1 measured peak cross section of a transition metal's compound, BEB on Hartree–Fock's levels is off by 0.30 Å² (2.0%), but that is too few to judge. BEB on G₀W₀'s levels is off by 9.7%.", "The rates, and the cross sections away from the peak, aren't checked.", "On 23 measured first photoelectron bands of transition metals' compounds (mostly closed shells), G₀W₀ is off by a mean of 0.25 eV (2.6%) and at most 0.7 eV, which passes the limit of 5% that was set beforehand. Their deeper levels aren't checked.", "On 16 measured polarisabilities (of hydrides, halides, three metallocenes and OsO4), ωB97M-V is off by a mean of 0.31 Å³ (3.6%), which passes the limit of 6% that was set beforehand, as do its trends. It had no case like this one, so this counts as unchecked."], "vertical_ionisation_energy_eV": {"ωB97M-V": 9.05, "PBE0-D3(BJ)": 8.9, "r²SCAN-D4": 8.84, "B2GP-PLYP-D3(BJ)": 9.04, "CCSD(T)": 9.11}, "Hartree–Fock_orbitals_[binding_eV,kinetic_eV,electrons]": [[9.9, 30.2, 4, "moved to the ionisation energy"], [10.1, 38.1, 2], [10.9, 25.3, 2], [12.7, 69.0, 4], [13.2, 50.1, 4], [14.3, 38.2, 4], [15.0, 41.9, 2], [15.7, 27.6, 2], [16.2, 26.8, 4], [17.0, 24.4, 4], [17.6, 23.2, 2], [21.1, 23.4, 2], [26.7, 33.6, 4], [26.9, 15.2, 2], [29.3, 24.4, 2], [75.5, 67.9, 6], [128.2, 52.3, 2], [306.5, 435.9, 6]], "BEB_cross_section_Å²": {"10 eV": 0.33, "12 eV": 1.41, "15 eV": 3.49, "20 eV": 7.95, "30 eV": 14.5, "50 eV": 19.9, "70 eV": 20.9, "100 eV": 20.3, "200 eV": 16.1, "500 eV": 9.45, "1000 eV": 5.73}, "its_peak": {"eV": 72, "Å²": 20.9}, "BEB_rate_coefficient_for_Maxwellian_electrons_m³_per_s": {"kT = 2 eV": {"value": 6.9e-16, "with_the_methods'_highest_and_lowest_ionisation_energies": [6.8e-16, 7.6e-16]}, "kT = 3 eV": {"value": 5e-15, "with_the_methods'_highest_and_lowest_ionisation_energies": [4.9e-15, 5.3e-15]}, "kT = 5 eV": {"value": 3e-14, "with_the_methods'_highest_and_lowest_ionisation_energies": [3e-14, 3.1e-14]}, "kT = 10 eV": {"value": 1.5e-13, "with_the_methods'_highest_and_lowest_ionisation_energies": [1.5e-13, 1.5e-13]}}, "on_G₀W₀'s_levels": {"G₀W₀_levels_[binding_eV,kinetic_eV,electrons,make-up]": [[9.2, 32.2, 4, "82% Cl 3p"], [9.6, 39.3, 2, "38% Au 5d, 38% Au 6s"], [10.3, 25.8, 2, "55% Cl 3p, 27% P 3p"], [10.8, 68.2, 4, "100% Au 5d"], [11.6, 52.2, 4, "66% Au 5d"], [13.2, 33.7, 4, "49% C 2p"], [13.6, 40.4, 2, "40% Au 5d"], [14.7, 28.3, 2, "59% C 2p, 39% H 1s"], [15.2, 27.1, 4, "59% C 2p, 35% H 1s"], [15.9, 24.6, 4, "57% C 2p, 28% H 1s"], [16.4, 23.3, 2, "52% C 2p, 26% H 1s"], [19.1, 24.3, 2, "33% C 2p, 26% P 3s"], [22.7, 15.5, 2, "91% Cl 3s"], [23.5, 34.5, 4, "52% C 2s, 35% H 1s"], [25.5, 23.9, 2, "40% C 2s, 26% P 3s"], [67.2, 68.7, 6, "100% Au 5p", "DFT's"], [115.9, 53.8, 2, "99% Au 5s", "DFT's"], [280.5, 435.5, 6, "99% C 1s", "DFT's"]], "BEB_cross_section_Å²": {"10 eV": 0.298, "12 eV": 1.67, "15 eV": 4.45, "20 eV": 9.77, "30 eV": 17.1, "50 eV": 22.7, "70 eV": 23.7, "100 eV": 22.8, "200 eV": 17.9, "500 eV": 10.4, "1000 eV": 6.3}, "its_peak": {"eV": 70, "Å²": 23.7}, "BEB_rate_coefficient_for_Maxwellian_electrons_m³_per_s": {"kT = 2 eV": 8.3e-16, "kT = 3 eV": 6.1e-15, "kT = 5 eV": 3.6e-14, "kT = 10 eV": 1.8e-13}, "agreement": "Its first level, at 9.22 eV, is within 1% of ωB97M-V's vertical ionisation energy without its spin–orbit shift. Its peak is 13% above that on Hartree–Fock's levels, and its rate at kT = 3 eV is 22% above theirs."}, "in_ωB97M-V": {"dipole_moment_D": 9.29, "mean_polarisability_Å³": 16.7}, "atoms_in_ωB97X-D3(BJ)_Å": "Au 0.000 0.000 0.000; Cl -1.490 1.643 -0.515; C 3.020 -1.011 1.213; P 1.463 -1.607 0.499; C 1.986 -2.612 -0.917; C 0.866 -2.824 1.704; H 3.505 -0.325 0.504; H 3.698 -1.849 1.435; H 2.806 -0.456 2.137; H 1.105 -3.090 -1.367; H 2.706 -3.385 -0.608; H 2.448 -1.961 -1.673; H -0.041 -3.307 1.312; H 0.604 -2.310 2.640; H 1.631 -3.589 1.906", "run_times": ["ωB97X-D3(BJ) relaxations of a neutral species, with its vibrations, and its single points in four functionals and with spin–orbit coupling, and its ions at that structure, its Hartree–Fock orbitals and its dipole in small fields, in PySCF (15 atoms): 589 s on 8 vCPUs (Intel Xeon).", "ωB97X-D3(BJ) single points of a neutral and its cation, with the neutral's Hartree–Fock orbitals and G0W0 levels, in PySCF (15 atoms): 164 s on 8 vCPUs (AMD EPYC)."]}